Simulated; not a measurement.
{"formula": "Hf6CuSn2", "space_group": "P-62m", "property": "electric field gradients and quadrupole couplings", "method": {"name": "r²SCAN", "program": "dft", "known_error": "In our tests on 74 crystals, 83 quadrupole couplings of various elements lay typically 10% from the measured ones, and within 25% four times in five, though small ones can be far off."}, "notes": ["The gradients are for atoms at rest. Vzz is the tensor's principal value of largest size. A coupling is the size of eQVzz/h, for the isotope's tabulated quadrupole moment Q (Stone, IAEA, INDC(NDS)-0833, 2021). A site's number counts its element's sites in the structure's order.", "Spin–orbit coupling is left out, which can move the gradients at and beside Hf and Sn. In our tests it moved some heavy elements' by next to nothing, and Bi's in Bi₂Se₃ by over half."], "caution": "Some of these results are doubtful; see the notes after them.", "values": {"sites": {"Hf1": {"Vzz_1e21_V_per_m2": 14.0, "asymmetry": 0.15, "isotope": "177Hf", "quadrupole_coupling_size_MHz": 1144, "highest_NQR_line_MHz": 245}, "Hf2": {"Vzz_1e21_V_per_m2": 4.49, "asymmetry": 0.43, "isotope": "177Hf", "quadrupole_coupling_size_MHz": 366, "highest_NQR_line_MHz": 77.0}, "Cu": {"Vzz_1e21_V_per_m2": 2.93, "asymmetry": 0.0, "Vzz_axis": "along c", "isotope": "63Cu", "quadrupole_coupling_size_MHz": 15.6, "highest_NQR_line_MHz": 7.8}, "Sn": {"Vzz_1e21_V_per_m2": 8.83, "asymmetry": 0.0}}}, "structure": {"cell": {"a": 7.734, "c": 3.631}, "sites": [["Hf", "3f", 0.3959, 0, 0], ["Hf", "3g", 0.7547, 0, 0.5], ["Cu", "1a", 0, 0, 0], ["Sn", "2d", "1/3", "2/3", 0.5]], "relaxed_in": "r²SCAN", "starting_structure": "a calculated one from the Alexandria database"}, "ground_state": {"method": "r²SCAN", "program": "dft", "energy_above_hull_meV_per_atom": 0, "magnetic_order": "none"}, "notes_on_the_results": {"notes": ["By Löwdin's projections, Cu's d orbitals hold 9.54 electrons, and dxy + dx²−y² − (dxz + dyz)/2 − dz² is +0.04, with z along the axis of Vzz. These counts move charge from anions to cations, so they compare only between sites with like neighbours, and to about 0.03 electron. A positive imbalance makes Vzz more positive, but uneven p orbitals, which aren't counted, often outweigh it.", "At Hf1, Hf2 and Sn, a coarser mesh of k-points may change the gradient by up to a quarter, or by 0.04 × 10²¹ V/m² where it is small."]}, "run_times": {"this_property": ["r²SCAN single point with electric field gradients (9 atoms, 2,783 k-points): 43 s on 16 vCPUs (AMD EPYC).", "r²SCAN single point with electric field gradients (9 atoms, 1,458 k-points): 91 s on 4 vCPUs (AMD EPYC).", "r²SCAN single point (9 atoms, 686 k-points): 69 s on 4 vCPUs (AMD EPYC).", "Together these used 22 vCPU-minutes."]}}